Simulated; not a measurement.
{"formula": "La6RhAg5", "space_group": "Cmmm", "property": "relaxed structure and formation energy", "method": {"name": "r²SCAN", "program": "dft", "known_error": "On alloys and other crystals with few anions or none in our tests, it missed measured formation enthalpies by 0.05 eV per atom and volumes by 1.5% on average. Its competing phases and elements may have used any of our builds. Put on one zero, their energies agreed within 0.13 meV per atom in nine of ten, but about one magnetic run in fifty ended in another state."}, "notes": ["A learned potential took the relaxation's first steps, and DFT finished it. No distortion of lower symmetry was looked for, except any that an order of spins or orbitals brings, so the crystal may be unstable against one.", "The hull is built from a list of measured and predicted phases of these elements, in the same method. Most of those were relaxed by a learned potential and then loosely by DFT, which in a few left the potential's cell as it was.", "In our tests the cohesive energies of 22 transition metals missed by 0.4 eV per atom on average, and a compound carries its elements' errors in proportion.", "The states at the Fermi level are averaged over about 0.1 eV.", "A label such as La1 counts that element's sites, in the structure's order.", "The formation energy is relative to double hcp La, fcc Rh and fcc Ag.", "Our list of phases has no other structure of this formula, so none was compared."], "structure": {"cell": {"a": 5.296, "b": 16.009, "c": 7.588}, "sites": [["La", "4k", 0, 0, 0.2324], ["La", "8n", 0, 0.3449, 0.2421], ["Rh", "2b", 0.5, 0, 0], ["Ag", "2c", 0.5, 0, 0.5], ["Ag", "4i", 0, 0.1833, 0], ["Ag", "4j", 0, 0.172, 0.5]], "relaxed_in": "r²SCAN", "before_relaxation": {"source": "a calculated one from the Alexandria database", "space_group": "Cmmm", "cell": {"a": 5.324, "b": 16.01, "c": 7.601}, "sites": [["La", "4k", 0, 0, 0.2321], ["La", "8n", 0, 0.3448, 0.2419], ["Rh", "2b", 0.5, 0, 0], ["Ag", "2c", 0.5, 0, 0.5], ["Ag", "4i", 0, 0.1817, 0], ["Ag", "4j", 0, 0.1717, 0.5]]}}, "values": {"formation_energy_eV_per_atom": -0.339, "energy_above_hull_meV_per_atom": 28, "cohesive_energy_eV_per_atom": 3.95, "band_gap_eV": 0.0, "states_at_fermi_level_per_eV_per_atom": 0.89, "unenhanced_sommerfeld_coefficient_mJ_per_K2_per_mol_of_atoms": 2.09, "density_g_per_cm3": 7.62, "volume_Å3_per_atom": 26.81, "magnetic_order": "none", "dimensions_of_bonding": 3, "is_polar": false, "nearest_neighbours_Å": {"La–Rh": 3.09, "La–Ag": 3.16}, "neighbours": {"La1": "2 Rh at 3.18 Å, 6 Ag (2 at 3.34 and 4 at 3.42 Å) and 5 La (1 at 3.53 and 4 at 3.63 Å)", "La2": "1 Rh at 3.09 Å, 7 Ag at 3.16 to 3.39 Å and 6 La at 3.63 to 4.03 Å", "Rh": "8 La (4 at 3.09 and 4 at 3.18 Å) [cube]", "Ag1": "8 La (4 at 3.16 and 4 at 3.34 Å)", "Ag2": "8 La (2 at 3.17, 4 at 3.25 and 2 at 3.42 Å) and 4 Ag (2 at 3.40 and 2 at 3.80 Å)", "Ag3": "8 La (4 at 3.30, 2 at 3.39 and 2 at 3.42 Å) and 6 Ag (2 at 3.64, 2 at 3.80 and 2 at 3.82 Å)"}, "shortest_distances_of_other_pairs_Å": {"Rh–Ag": 3.79}, "lowest_mixture_of_other_formulas": [{"formula": "LaAg", "space_group": "Pnma", "share_of_atoms": 0.667, "formation_energy_eV_per_atom": -0.268, "structure_is_by_analogy": true}, {"formula": "La2RhAg", "space_group": "P2_1/m", "share_of_atoms": 0.333, "formation_energy_eV_per_atom": -0.565, "structure_is_by_analogy": true}], "energy_above_that_mixture_meV_per_atom": 28}, "notes_on_the_results": {"notes": ["No lower state came from starting with parallel or opposed spins."]}, "run_times": {"relaxation_and_ground_state": ["The learned potential PET-MAD, first guess at the structure, which DFT may not use (12 atoms): 10 s on 4 vCPUs (Intel Xeon).", "r²SCAN single point, 13 runs (12 atoms): from 18 s (120 k-points, light settings) to 50 s (120 k-points, spin-polarised, light settings) on 4 vCPUs (AMD EPYC), summing to 7.1 min.", "r²SCAN single point, 5 runs: from 18 s (12 atoms, 320 k-points) to 30 s (24 atoms, 80 k-points, spin-polarised, light settings) on 16 vCPUs (AMD EPYC), summing to 1.9 min.", "r²SCAN relaxation (12 atoms, 144 k-points, 5 steps): 17 s on 16 vCPUs (AMD EPYC).", "r²SCAN single point with band energies (12 atoms, 144 k-points, bands at 134 k-points): 22 s on 16 vCPUs (AMD EPYC).", "Together these used 71 vCPU-minutes."]}}